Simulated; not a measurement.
{"formula": "Ca3IrC4", "space_group": "C2/m", "property": "optical response and colour of a metal", "method": {"name": "r²SCAN", "program": "dft", "known_error": "In our tests on 21 metals, its reflectance near 633 nm missed the measured one by 4 percentage points in the median, but by 19 to 28 in copper, TiN and AuAl₂, and in an earlier test by 38 in VN."}, "notes": ["The spectrum is that of independent particles, without local fields or spin–orbit coupling. The free electrons' damping isn't calculated, but taken as 0.1 eV. The transitions between bands are smeared by 0.1 eV, and their lifetimes, which would smooth peaks and dips, are left out.", "A reflectance is a flat surface's at normal incidence, and the colour is that of its mirror reflection in daylight. They and ε are means over polarisations. The film is free-standing and has that mean ε, and the sunlight is AM1.5G. The sphere is far smaller than the wavelength, and a value for a range is a mean over photon energy.", "The lowest plasmon is taken as the first energy at which ε₁ rises through zero with an ε₂ under 2, or under 5 if that zero is sharp. The strongest peak of energy loss can lie far higher."], "values": {"unscreened_plasma_energy_of_free_electrons_eV": 2.63, "least_unscreened_plasma_energy_over_polarisations_eV": 1.31, "polarisation_of_plasmon_and_onset": "in the direction in which the crystal conducts best", "lowest_plasmon_eV": 1.08, "interband_onset_eV": null, "width_of_clear_window_above_plasmon_eV": 0.0, "reflectance_percent": {"450 nm": 34, "550 nm": 29, "633 nm": 32, "650 nm": 32}, "permittivity_at_633_nm": {"ε1": 8.6, "ε2": 6.4}, "interband_ε2": {"0.5 eV": 7.1, "0.75 eV": 3.3, "1 eV": 2.9, "1.25 eV": 3.5, "1.5 eV": 5.1, "2 eV": 6.4, "3 eV": 12, "5 eV": 3.6}, "colour_CIELAB": {"L*": 62, "a*": 4, "b*": -5, "C*": 6}, "sunlight_absorbed_by_an_opaque_piece_percent": 65, "daylight_through_a_10_nm_film_percent": 47, "width_of_hyperbolic_range_eV": 0.61, "absorption_of_a_small_sphere_in_water_um2_per_um3": {"400 to 700 nm": 12, "700 to 1350 nm": 8.7}, "mean_interband_ε2_from_800_to_2500_nm": 4.0}, "structure": {"cell": {"a": 15.424, "b": 3.635, "c": 4.753, "beta": 104.25}, "sites": [["Ca", "2a", 0, 0, 0], ["Ca", "4i", 0.1687, 0, 0.7116], ["Ir", "2d", 0, 0.5, 0.5], ["C", "4i", 0.3383, 0, 0.827], ["C", "4i", 0.3988, 0, 0.6813]], "relaxed_in": "r²SCAN", "starting_structure": "a calculated one from the Alexandria database"}, "ground_state": {"method": "r²SCAN", "program": "dft", "energy_above_hull_meV_per_atom": 32, "magnetic_order": "none"}, "notes_on_the_results": {"notes": ["The free electrons' plasma energy is 2.63 eV (3.3 at 4° from c, 2.9 along b and 1.3 nearly perpendicular to the bc plane). The plasmon is given for light polarised in the direction in which the crystal conducts best. With the transitions between bands, the lowest plasmon lies at 1.08 eV, where that polarisation's ε₁ rises through zero and ε₂, with the free electrons' part, is 1.9.", "Up to 8 eV, the mean ε₂ of the transitions between bands has local peaks of 15 at 2.8 eV and 4.3 at 6.1 eV. For light polarised in the direction in which the crystal conducts best, the ε₂ of the transitions between bands is already over 1 at 0.3 eV, the lowest energy that is looked at, so no onset is given. But it falls under 1 higher up. Counting only energies below 5 eV, it stays there longest from 1.11 eV, and that stretch ends at 1.38 eV. It is over 1 at the plasmon, so no clear window, in which it would stay under 1, opens there.", "At 633 nm, by axis, ε is 0.36 + 5.4i along b, 6.2 + 2.8i at 29° from c and 19 + 11i at 15° from a. Depending on the polarisation, the reflectance runs from 21 to 43%, a contrast of 22 points.", "Between 0.5 and 5 eV, a small sphere of it in water absorbs with its most prominent peak at 4.42 eV, where its cross-section for each volume is 69 μm² per μm³ and ε is −3.0 + 3.2i for the polarisation that absorbs most. The sphere's plasmon needs ε₁ near −3.5 and a small ε₂.", "From 0.48 eV to 1.09 eV the crystal is hyperbolic: ε₁ is negative for one polarisation and positive for another, and in both larger in size than ε₂. The loss matters least at 0.84 eV, where ε is −8.8 + 2.9i nearly perpendicular to the ab plane and 11 + 3.9i at 3° from a. Its lower end is set by the positive ε₁, and just beyond it ε is 5.4 + 5.8i perpendicular to the bc plane. Its upper end is set by the negative ε₁, and just beyond it ε is −1.1 + 1.2i perpendicular to the ab plane."]}, "run_times": {"this_property": ["r²SCAN single point with independent-particle optics (8 atoms, 480 k-points, 240-point k-mesh for the optics, 93 bands, k·p interpolation between the k-points): 96 s on 4 vCPUs (Intel Xeon)."]}}